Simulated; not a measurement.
{"formula": "Cu3(PO4)2·H2O", "space_group": "C2/c", "property": "orbital make-up of the electronic states", "method": {"name": "r²SCAN+U (U = 3 eV on Cu), with Löwdin's projections of the states", "program": "our DFT code", "known_error": "In our tests on eleven compounds of Cr to Ni, VASP's U, which acts on other orbitals than our DFT code's, gave the d states 1 to 9 points more of the valence edge, in one made the lowest empty state another band's, and moved the d states' centre up by up to 0.4 eV and the anion's p down by up to 0.6 in the five where those were compared, while another choice of orbitals often changes a share by 10 to 60% of itself."}, "notes": ["Our DFT code projects the states on free atoms' orbitals, made orthogonal by Löwdin's method, and our own script averages over energy, so counts and shares are approximate.", "A shell's centre is the mean energy of the middle 80% of its filled states, over all its element's atoms, and its marks are the means around their 10% and 90% points. Its count includes its share of the bonds, so a formally empty shell has one too.", "What a shell has below the lowest energy that is counted, as in the 2s bands of N, O and F, is left out, so its count can be short.", "Energies are from the valence-band top, and states are counted down to −12 eV. A shell may have gaps between its marks, so its centre is a mean and needn't be a level. Weight in a distant band can pull a mark far out, and the centre too.", "The U lowers the filled states of the shell that it acts on and raises the empty ones, so these figures depend on its size.", "The shares of the highest filled and the lowest empty state are means over any states that are degenerate with them. Those within 0.3 eV can differ, since a flatter band nearby can outweigh that state.", "The rest of the states lies in shells that aren't named, such as most elements' outer s, or in no orbital, as between the atoms. Most metals' empty p shells aren't projected on, so their neighbours' counts and shares take in part of that weight.", "The remaining notes are on the crystal's structure and ground state.", "In our tests on ten oxides and oxychlorides of divalent Cu, the gap in r²SCAN with a U missed measured ones by 0.4 eV on average, and was from 1.0 too narrow to 0.4 too wide.", "r²SCAN+U can choose the wrong magnetic order, or give one to a crystal that really has none."], "caution": "The crystal's structure or ground state is in some doubt; see the notes after the results.", "values": {"filled_shells": {"Cu 3d": {"electrons_per_atom": 9.2, "centre_eV": -3.3, "lower_mark_eV": -5.6, "upper_mark_eV": -1.3}, "H 1s": {"electrons_per_atom": 0.4, "centre_eV": -7.31, "lower_mark_eV": -8.4, "upper_mark_eV": -4.1}, "P 3p": {"electrons_per_atom": 1.0, "centre_eV": -5.34, "lower_mark_eV": -7.1, "upper_mark_eV": -2.2}, "O 2p": {"electrons_per_atom": 5.1, "centre_eV": -3.32, "lower_mark_eV": -7.2, "upper_mark_eV": -0.6}}, "shares_within_0.3_eV_of_the_valence_band_top_percent": {"O 2p": 82, "Cu 3d": 16, "the rest": 2}, "shares_within_0.3_eV_of_the_conduction_band_bottom_percent": {"Cu 3d": 73, "O 2p": 21, "P 3p": 1, "the rest": 6}, "shares_of_the_highest_filled_state_percent": {"O 2p": 81, "Cu 3d": 17, "the rest": 2}, "shares_of_the_lowest_empty_state_percent": {"Cu 3d": 75, "O 2p": 18, "P 3p": 1, "the rest": 6}}, "structure": {"cell": {"a": 17.84, "b": 6.198, "c": 12.113, "beta": 103.81}, "sites": [["Cu", "8f", 0.0885, 0.1864, 0.3586], ["Cu", "8f", 0.1133, 0.4136, 0.6775], ["Cu", "8f", 0.2663, 0.4046, 0.1005], ["H", "8f", 0.0309, -0.0087, 0.1369], ["H", "8f", 0.0481, 0.2307, 0.0965], ["P", "8f", 0.0674, 0.322, 0.9032], ["P", "8f", 0.2486, 0.106, 0.6451], ["O", "8f", 0.0187, 0.2624, 0.6235], ["O", "8f", 0.0229, 0.1488, 0.1489], ["O", "8f", 0.0815, 0.4917, 0.3236], ["O", "8f", 0.0964, 0.3827, 0.0273], ["O", "8f", 0.1102, 0.1211, 0.8718], ["O", "8f", 0.1648, 0.1649, 0.626], ["O", "8f", 0.2028, 0.2063, 0.3894], ["O", "8f", 0.2139, 0.4426, 0.2276], ["O", "8f", 0.2425, 0.4048, 0.9257]], "relaxed_in": "r²SCAN+U (U = 3 eV on Cu)", "starting_structure": "a measured one from the Crystallography Open Database"}, "ground_state": {"method": "r²SCAN+U", "program": "our DFT code", "energy_above_hull_meV_per_atom": 0, "magnetic_order": "antiferromagnetic"}, "notes_on_the_results": {"notes": ["The remaining notes are on the crystal's structure and ground state.", "In rougher runs, whose k-points may differ, another magnetic order lies only 2.9 meV per Cu above the one that is given, and has a gap in r²SCAN+U that is about 0.3 eV narrower.", "The electrons with a U may settle in several states, and this is the lowest that a search found in this cell."]}, "run_times": {"this_property": ["Our DFT code, r²SCAN+U single point with density of states (128 atoms, 36 k-points, 175-point k-mesh for the density of states, spin-polarised): 23 min on 32 vCPUs (AMD EPYC)."]}}